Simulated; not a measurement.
{"formula": "LaAs2P", "space_group": "Pm", "property": "lattice thermal conductivity", "of": {"temperature_K": 300}, "method": {"name": "the phonons' Boltzmann equation with three-phonon, four-phonon and isotope scattering but none by electrons, and wave-like tunnelling between branches, on forces from r²SCAN", "program": "The DFT code, phono3py 4.13 and FourPhonon 1.3, with our own scripts for the force constants", "known_error": "In our test of r²SCAN near 300 K on 44 crystals that are bonded in three dimensions, it lay typically 13% above single crystals' measured values and 50% above polycrystals', and one in ten was off by a factor of 2. None of those was a metal or a magnet, or held hydrogen."}, "notes": ["The crystal is taken as perfectly ordered, and any mixing of its elements on one kind of site, as in a solid solution, would usually lower the conductivity, and greatly if their masses differ widely.", "The conductivity is a mean over directions, for the perfect lattice as it is at 0 K, whether or not that survives to this temperature.", "The force constants were fitted to the forces in 250 randomly displaced supercells, without the long-range forces of Born charges, which need a gap.", "In r²SCAN the crystal has no gap, or one of under 0.1 eV. Heat that electrons carry, which is most of a good metal's, is left out, and so is their scattering of phonons. In our test, InAs, InSb and black phosphorus, whose calculated gaps are under 0.1 eV, came within 13% of their measured conductivities. Cu, TiC and θ-TaN came within 15% of the lattice's part in published calculations that have that scattering, but W was 4 times as high. Al was about 2 to 3.5 times as high as published even without it. TiN, HfN, TaC and NbC, which were checked for their high values, were 4 to 9 times as high as published lattice parts.", "The strongest bonds set the cubic forces' share, which says little of a loosely held atom.", "The carriers' medians are weighted by the heat that each mode carries, and that of the free path needn't be the product of the other two. These medians follow whichever modes still carry the heat, so more scattering can raise them.", "Branches are counted from the lowest at each wavevector.", "The phonons' mesh has 3,757 wavevectors, and a listed mode's share of the heat is that of all its equivalent wavevectors together. The modes nearest Γ also stand for the longer waves that the mesh misses, so their shares, and those of the lowest frequencies, depend on the mesh.", "Tunnelling between branches is in the conductivity, and is left out of the shares of the heat and of the medians.", "The grains' walls are taken to scatter every phonon. The values by axis within one grain include tunnelling.", "An element's sites are numbered in the order in which the structure lists them.", "The heat capacity and the diffusivity too are the vibrations' alone.", "The supercells' electrons are smeared by 0.2 eV, which weakens any anomaly that comes from the Fermi surface.", "Wavevectors q are in the reciprocal axes of the conventional cell."], "caution": "The crystal's structure or ground state is in some doubt; see the notes after the results.", "values": {"conductivity_W_per_m_K": 5.6, "conductivity_by_axis_W_per_m_K": {"a": 4.7, "b": 7.5, "c": 5.0}, "principal_conductivities_W_per_m_K": [4.1, 5.2, 7.5], "isotopically_pure_conductivity_W_per_m_K": 5.6, "conductivity_in_100_nm_grains_W_per_m_K": 3.9, "conductivity_by_axis_within_one_100_nm_grain_W_per_m_K": {"a": 3.0, "b": 5.6, "c": 3.1}, "frequency_below_which_heat_is_carried_in_100_nm_grains_cm-1": {"50%": 72, "90%": 139}, "percent_of_heat_by_the_lowest_three_branches_in_100_nm_grains": 71, "lattice_thermal_diffusivity_mm2_per_s": 3.4, "isochoric_heat_capacity_MJ_per_m3_K": 1.64, "heat_carriers": {"median_free_path_nm": 30, "median_speed_km_per_s": 2.2, "median_lifetime_ps": 13, "percent_of_heat_capacity_that_carries_half_the_heat": 2.4}, "frequency_below_which_heat_is_carried_cm-1": {"50%": 60, "90%": 120}, "percent_of_heat_by_frequency_cm-1": {"0 to 20": 9, "20 to 40": 21, "40 to 60": 20, "60 to 80": 20, "80 to 100": 14, "100 to 120": 6, "120 to 140": 3, "140 to 160": 2, "over 160": 5}, "percent_of_heat_by_branch": {"1": 24, "2": 28, "3": 27, "4": 7, "5": 5, "6": 4, "7 to 12": 6}, "modes_that_carry_the_most_heat": [{"branch": 3, "at": "q = (1/17, 0, 0)", "equivalent_wavevectors": 2, "frequency_cm-1": 21, "speed_km_per_s": 4.2, "lifetime_ps": 130, "percent_of_heat": 1.8}, {"branch": 3, "at": "q = (0, 1/17, 0)", "equivalent_wavevectors": 2, "frequency_cm-1": 23, "speed_km_per_s": 4.7, "lifetime_ps": 82, "percent_of_heat": 1.5}, {"branch": 3, "at": "q = (0, 0, 1/13)", "equivalent_wavevectors": 2, "frequency_cm-1": 22, "speed_km_per_s": 4.8, "lifetime_ps": 78, "percent_of_heat": 1.3}, {"branch": 2, "at": "q = (0, 0, 1/13)", "equivalent_wavevectors": 2, "frequency_cm-1": 12, "speed_km_per_s": 2.5, "lifetime_ps": 270, "percent_of_heat": 1.2}, {"branch": 3, "at": "q = (0, 1/17, 1/13)", "equivalent_wavevectors": 4, "frequency_cm-1": 30, "speed_km_per_s": 4.5, "lifetime_ps": 42, "percent_of_heat": 1.1}, {"branch": 1, "at": "q = (1/17, 0, −1/13)", "equivalent_wavevectors": 2, "frequency_cm-1": 15, "speed_km_per_s": 2.6, "lifetime_ps": 190, "percent_of_heat": 1.0}, {"branch": 3, "at": "q = (1/17, 1/17, −1/13)", "equivalent_wavevectors": 4, "frequency_cm-1": 37, "speed_km_per_s": 4.7, "lifetime_ps": 31, "percent_of_heat": 0.9}, {"branch": 3, "at": "q = (1/17, 1/17, 0)", "equivalent_wavevectors": 4, "frequency_cm-1": 33, "speed_km_per_s": 4.6, "lifetime_ps": 32, "percent_of_heat": 0.9}], "heat_capacity_weighted_anharmonic_linewidth_percent_of_frequency": 1.0, "cubic_forces_at_classical_thermal_displacements_percent_of_harmonic": 18, "four_phonon_percent_of_heat_carrying_phonons_scattering": 6, "tunnelling_percent_of_conductivity": 1}, "structure": {"cell": {"a": 4.241, "b": 4.035, "c": 5.927, "beta": 110.02}, "sites": [["La", "1a", 0, 0, 0], ["As", "1a", 0.2852, 0, 0.5716], ["As", "1b", 0.6301, 0.5, 0.5284], ["P", "1b", 0.5515, 0.5, 0.1267]], "relaxed_in": "r²SCAN", "starting_structure": "a calculated one from the Alexandria database"}, "ground_state": {"method": "r²SCAN", "program": "dft", "energy_above_hull_meV_per_atom": 43, "magnetic_order": "none"}, "notes_on_the_results": {"notes": ["The direction of the lowest principal value lies 27° from the normal to b and c.", "The conductivity would be 8% higher without four-phonon scattering, and 3% lower in the relaxation-time approximation.", "Our own correction for the longest sound waves, which phono3py's mesh samples poorly, gives 8% of the conductivity.", "By the fitted force constants, the lowest optical mode at Γ is 72 cm⁻¹, moving the atoms mostly along b, with 53% of its kinetic energy on As (29% on As1 and 24% on As2) and 41% on La; and the lowest mode of the waves that double the cell, at q = (0, 0, 1/2), is 51 cm⁻¹, moving the atoms mostly along b, with 66% of its kinetic energy on La, 19% on As (12% on As1) and 16% on P. A mode can be low because its atoms are heavy, so these shares needn't show which atom is held most loosely.", "A separate calculation of its harmonic spectrum, by frozen waves, found no imaginary mode at its own wavevectors.", "The remaining notes are on the crystal's structure and ground state.", "The ground state's bands, in r²SCAN, touch or overlap only slightly, and that functional can close a real gap."]}, "run_times": {"this_property": ["Drawing of randomly displaced supercells: 2 s on 4 vCPUs (AMD EPYC).", "r²SCAN single point, 222 runs: from 7 s (16 atoms, 54 k-points) to 71 s (32 atoms, 4×4×4 k-mesh) on 16 vCPUs, summing to 65 min.", "r²SCAN single point, 32 runs (16 atoms): from 18 s (36 k-points) to 29 s (48 k-points) on 4 vCPUs (AMD EPYC), summing to 13 min.", "phono3py and FourPhonon, phonon Boltzmann transport with three-phonon scattering and randomly sampled four-phonon processes, after a fit of force constants to given forces (4 atoms, 3,757 three-phonon q-points): 11 min on 16 vCPUs (AMD EPYC).", "Together these used 21 vCPU-hours."]}}